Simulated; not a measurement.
{"material": "PtSe₂ on Mo₀.₂₅W₀.₇₅S₂", "family": "stacked monolayers of transition-metal dichalcogenides", "design": {"first": "Mo0.25W0.75S2", "second": "PtSe2"}, "what": "The band offsets of one monolayer on another. The barrier for an electron is the second sheet's conduction edge less the first's, and for a hole the first's valence edge less the second's. Where a sheet's two faces are of different elements, the one named last faces the other sheet. A polar sheet's free structure may be given either way up. No sheet's stability was tested. Structures are Cartesian, in Å.", "method": "Each free sheet is relaxed in r²SCAN+rVV10 within its structure type, after a rough relaxation in PBEsol. Its band edges against the vacuum are HSE06's, with r²SCAN's shift by spin–orbit coupling. A slightly strained common cell, relaxed in r²SCAN+rVV10, adds the dipole that joining makes. It stands for a twisted or incommensurate stack, on which the spacing and binding depend. The sheets' mixing of states and screening of each other are left out, as are excitons, and an alloy is one ordered cell. All is in VASP, without spin polarisation.", "check_against_measurements": {"summary": "Five measured barriers for electrons, all between dichalcogenides of Mo, W or Pt, were missed by 0.07 eV on average, and the difference between two that share a sheet by 0.13 eV, against 0.29 for predicting no change. Three are differences of excitons' energies that neglect their binding, so are probably too small (Baranowski 2017, Catanzaro 2023, Zhao 2024), one is converted from a valence offset (Li 2021, with Goryca 2019's gaps), and the only one from tunnelling spectra was missed by 0.26 eV (Zhang 2025). No polar sheet, no sheet of Zr, Hf or Pd, and no gap or binding energy was checked.", "properties": {"barrier for electrons": {"bar": "missed, with only five measured junctions and four independent changes, where it asks for six of each (their error in a change was 0.13 eV, against 0.29 for predicting none)", "least_change_taken_as_resolved": "0.3 eV"}}, "failed": {"barrier for holes": "an error in a change of 1.12 eV, against a bar of 0.35 and 1.07 for predicting no change, mostly through three doubtful measurements among nine"}}, "caution": "Some of these results are doubtful; see the notes after them.", "first": {"name": "Mo0.25W0.75S2", "formula": "MoW3S8", "structure_type": "trigonal prisms, with the metals ordered in a 2×2 cell", "edges_against_the_facing_vacuum_eV": {"r2SCAN": {"valence": -5.96, "conduction": -4.065}, "HSE06": {"valence": -6.17, "conduction": -3.912}, "HSE06_with_spin_orbit_shift": {"valence": -5.996, "conduction": -3.948}}, "edges_in_this_cell's_zone": ["K", "K"], "gap_eV": 2.048, "least_direct_gap_eV": 2.048, "vacuum_rise_from_far_to_facing_side_eV": -0.0, "before_relaxing": {"symbols": ["S", "Mo", "S", "S", "W", "S", "S", "W", "S", "S", "W", "S"], "cell": [[6.3142, 0.0, 0.0], [-3.1571, 5.468258, 0.0], [0.0, 0.0, 17.153204]], "positions": [[-0.0, 1.822753, 7.0], [0.0, 0.0, 8.576602], [-0.0, 1.822753, 10.153204], [-1.57855, 4.556881, 7.0], [-1.57855, 2.734129, 8.576602], [-1.57855, 4.556881, 10.153204], [3.1571, 1.822753, 7.0], [3.1571, 0.0, 8.576602], [3.1571, 1.822753, 10.153204], [1.57855, 4.556881, 7.0], [1.57855, 2.734129, 8.576602], [1.57855, 4.556881, 10.153204]]}, "relaxed": {"symbols": ["S", "Mo", "S", "S", "W", "S", "S", "W", "S", "S", "W", "S"], "cell": [[6.348721, 0.0, 0.0], [-3.17436, 5.498154, 0.0], [0.0, 0.0, 17.122658]], "positions": [[-0.0, 1.835131, 7.0], [-0.0, 0.0, 8.561329], [-0.0, 1.835131, 10.122658], [-1.58509, 4.580588, 7.0], [-1.58176, 2.752206, 8.561329], [-1.58509, 4.580588, 10.122658], [3.17436, 1.832718, 7.002283], [-0.0, 5.491895, 8.561329], [3.17436, 1.832718, 10.120376], [1.58509, 4.580588, 7.0], [1.58176, 2.752206, 8.561329], [1.58509, 4.580588, 10.122658]]}}, "second": {"name": "PtSe2", "formula": "PtSe2", "structure_type": "octahedra, like CdI₂", "edges_against_the_facing_vacuum_eV": {"r2SCAN": {"valence": -5.928, "conduction": -4.34}, "HSE06": {"valence": -6.099, "conduction": -4.167}, "HSE06_with_spin_orbit_shift": {"valence": -5.895, "conduction": -4.154}}, "edges_in_this_cell's_zone": ["Γ", "0.49 Å⁻¹ from Γ"], "gap_eV": 1.741, "least_direct_gap_eV": 2.075, "vacuum_rise_from_far_to_facing_side_eV": 0.0, "before_relaxing": {"symbols": ["Se", "Pt", "Se"], "cell": [[3.6608, 0.0, 0.0], [-1.8304, 3.170346, 0.0], [0.0, 0.0, 16.888908]], "positions": [[-0.0, 2.113564, 7.0], [0.0, 0.0, 8.444454], [1.8304, 1.056782, 9.888908]]}, "relaxed": {"symbols": ["Se", "Pt", "Se"], "cell": [[3.688999, 0.0, 0.0], [-1.844499, 3.194767, 0.0], [0.0, 0.0, 16.65252]], "positions": [[-0.0, 2.129845, 7.0], [-0.0, 0.0, 8.32626], [1.844499, 1.064922, 9.65252]]}}, "alignment": "type I, with both carriers lowest in PtSe₂", "barriers_from_first_into_second_eV": {"electron": -0.227, "hole": -0.08}, "stack": {"principal_strains": [[0.024, 0.024], [-0.0224, -0.0224]], "spacing_A": 3.417, "rigid_binding_meV_per_A2": 15.91, "rise_of_second_sheet_by_the_dipole_eV": -0.021, "before_relaxing": {"symbols": ["S", "Mo", "S", "S", "W", "S", "S", "W", "S", "S", "W", "S", "S", "Mo", "S", "S", "W", "S", "S", "W", "S", "S", "W", "S", "S", "Mo", "S", "S", "W", "S", "S", "W", "S", "S", "W", "S", "S", "Mo", "S", "S", "W", "S", "S", "W", "S", "S", "W", "S", "Se", "Pt", "Se", "Se", "Pt", "Se", "Se", "Pt", "Se", "Se", "Pt", "Se", "Se", "Pt", "Se", "Se", "Pt", "Se", "Se", "Pt", "Se", "Se", "Pt", "Se", "Se", "Pt", "Se", "Se", "Pt", "Se", "Se", "Pt", "Se", "Se", "Pt", "Se", "Se", "Pt", "Se"], "cell": [[13.00266, 0.0, 0.0], [-6.501329, 11.260633, 0.0], [0.0, 0.0, 23.114178]], "positions": [[-0.0, 1.879243, 7.0], [0.0, 0.0, 8.561329], [-0.0, 1.879243, 10.122658], [-1.623192, 4.690695, 7.0], [-1.619782, 2.818363, 8.561329], [-1.623192, 4.690695, 10.122658], [3.250665, 1.876772, 7.002283], [-0.0, 5.623907, 8.561329], [3.250665, 1.876772, 10.120376], [1.623192, 4.690695, 7.0], [1.619782, 2.818363, 8.561329], [1.623192, 4.690695, 10.122658], [-3.250665, 7.50956, 7.0], [-3.250665, 5.630317, 8.561329], [-3.250665, 7.50956, 10.122658], [-4.873857, 10.321011, 7.0], [-4.870447, 8.448679, 8.561329], [-4.873857, 10.321011, 10.122658], [-0.0, 7.507089, 7.002283], [-3.250665, 11.254224, 8.561329], [-0.0, 7.507089, 10.120376], [-1.627473, 10.321011, 7.0], [-1.630883, 8.448679, 8.561329], [-1.627473, 10.321011, 10.122658], [6.50133, 1.879243, 7.0], [6.50133, 0.0, 8.561329], [6.50133, 1.879243, 10.122658], [4.878138, 4.690695, 7.0], [4.881548, 2.818363, 8.561329], [4.878138, 4.690695, 10.122658], [9.751995, 1.876772, 7.002283], [6.50133, 5.623907, 8.561329], [9.751995, 1.876772, 10.120376], [8.124522, 4.690695, 7.0], [8.121112, 2.818363, 8.561329], [8.124522, 4.690695, 10.122658], [3.250665, 7.50956, 7.0], [3.250665, 5.630317, 8.561329], [3.250665, 7.50956, 10.122658], [1.627473, 10.321011, 7.0], [1.630883, 8.448679, 8.561329], [1.627473, 10.321011, 10.122658], [6.50133, 7.507089, 7.002283], [3.250665, 11.254224, 8.561329], [6.50133, 7.507089, 10.120376], [4.873857, 10.321011, 7.0], [4.870447, 8.448679, 8.561329], [4.873857, 10.321011, 10.122658], [9.311842, 1.324936, 16.114178], [10.812149, 2.768608, 14.787918], [8.81174, 3.346076, 13.461658], [6.81133, 3.923544, 16.114178], [8.311637, 5.367215, 14.787918], [6.311229, 5.944684, 13.461658], [5.811125, 0.458734, 16.114178], [7.311433, 1.902405, 14.787918], [5.311024, 2.479873, 13.461658], [4.310819, 6.522152, 16.114178], [5.811126, 7.965823, 14.787918], [3.810717, 8.543291, 13.461658], [3.310614, 3.057341, 16.114178], [4.810921, 4.501013, 14.787918], [2.810513, 5.078481, 13.461658], [-4.19092, 10.853165, 16.114178], [3.810716, 1.036203, 14.787918], [1.810308, 1.613671, 13.461658], [1.810308, 9.120759, 16.114178], [3.310615, 10.564431, 14.787918], [1.310206, 11.141899, 13.461658], [0.810103, 5.655949, 16.114178], [2.31041, 7.099621, 14.787918], [0.310001, 7.677089, 13.461658], [-0.190102, 2.191139, 16.114178], [1.310205, 3.63481, 14.787918], [-0.690204, 4.212278, 13.461658], [5.311024, 9.986962, 16.114178], [0.31, 0.17, 14.787918], [11.312252, 0.747468, 13.461658], [-1.690409, 8.254557, 16.114178], [-0.190102, 9.698228, 14.787918], [-2.19051, 10.275696, 13.461658], [10.312047, 4.789747, 16.114178], [-1.190307, 6.233418, 14.787918], [-3.190715, 6.810886, 13.461658], [7.811535, 7.388354, 16.114178], [-3.690818, 8.832026, 14.787918], [7.311434, 9.409494, 13.461658]]}, "relaxed": {"symbols": ["S", "Mo", "S", "S", "W", "S", "S", "W", "S", "S", "W", "S", "S", "Mo", "S", "S", "W", "S", "S", "W", "S", "S", "W", "S", "S", "Mo", "S", "S", "W", "S", "S", "W", "S", "S", "W", "S", "S", "Mo", "S", "S", "W", "S", "S", "W", "S", "S", "W", "S", "Se", "Pt", "Se", "Se", "Pt", "Se", "Se", "Pt", "Se", "Se", "Pt", "Se", "Se", "Pt", "Se", "Se", "Pt", "Se", "Se", "Pt", "Se", "Se", "Pt", "Se", "Se", "Pt", "Se", "Se", "Pt", "Se", "Se", "Pt", "Se", "Se", "Pt", "Se", "Se", "Pt", "Se"], "cell": [[13.00266, 0.0, 0.0], [-6.501329, 11.260633, 0.0], [0.0, 0.0, 23.241693]], "positions": [[-0.000331, 1.881429, 7.005498], [-8.3e-05, 0.000594, 8.543598], [-0.000628, 1.882976, 10.082991], [-1.622536, 4.688351, 7.002612], [-1.618758, 2.819509, 8.543078], [-1.626853, 4.693488, 10.075846], [3.251014, 1.877562, 7.008504], [-0.001789, 5.620393, 8.5374], [3.254663, 1.87684, 10.076674], [1.621252, 4.687888, 7.003599], [1.617845, 2.818289, 8.542608], [1.616563, 4.688018, 10.078839], [-3.252585, 7.51228, 7.000668], [9.749867, 5.632247, 8.538856], [-3.251154, 7.518647, 10.070844], [-4.872651, 10.321242, 7.003568], [-4.870047, 8.452168, 8.539597], [-4.867438, 10.322697, 10.078452], [9.2e-05, 7.506125, 7.003165], [-3.248998, 11.253391, 8.539357], [-0.003401, 7.50549, 10.063334], [-1.629105, 10.321487, 7.0], [-1.632643, 8.450634, 8.533474], [-1.622937, 10.320296, 10.068678], [6.502345, 1.882792, 7.004117], [6.504469, 3.8e-05, 8.537221], [6.505278, 1.880148, 10.080149], [4.880348, 4.689195, 7.00549], [4.884829, 2.819177, 8.54257], [4.880186, 4.688358, 10.084299], [9.752303, 1.876871, 7.009183], [6.500361, 5.62282, 8.543158], [9.751432, 1.876286, 10.077959], [8.121328, 4.689774, 7.004652], [8.120363, 2.820349, 8.542589], [8.120838, 4.693145, 10.081886], [3.251602, 7.510606, 7.003255], [3.249697, 5.627876, 8.54155], [3.247361, 7.506352, 10.078212], [1.631388, 10.319879, 7.001734], [1.632676, 8.447405, 8.536495], [1.631492, 10.313316, 10.073491], [6.500174, 7.507321, 7.008816], [3.251842, 11.25161, 8.541851], [6.500846, 7.508956, 10.077585], [4.872186, 10.319769, 7.00525], [4.867736, 8.448879, 8.542541], [4.871327, 10.317102, 10.082276], [9.311434, 1.32643, 16.239131], [10.811842, 2.767707, 14.864442], [8.810961, 3.345059, 13.491502], [6.810345, 3.924064, 16.241693], [8.31091, 5.365104, 14.867047], [6.311309, 5.941792, 13.490864], [5.810092, 0.46089, 16.240245], [7.310773, 1.903458, 14.866628], [5.308315, 2.482757, 13.491873], [4.312298, 6.521572, 16.240584], [5.811802, 7.965166, 14.86499], [3.812167, 8.54685, 13.493148], [3.311452, 3.058138, 16.239977], [4.811816, 4.501551, 14.866723], [2.815921, 5.079843, 13.492889], [-4.191902, 10.853305, 16.239285], [3.809295, 1.037312, 14.866773], [1.809729, 1.613056, 13.491603], [1.810647, 9.121524, 16.239801], [3.31102, 10.565173, 14.865971], [1.307182, 11.148325, 13.496287], [0.811826, 5.656029, 16.239343], [2.312815, 7.100289, 14.867836], [0.313732, 7.678764, 13.502521], [-0.189497, 2.191564, 16.238264], [1.311314, 3.635223, 14.865331], [-0.684925, 4.209965, 13.494325], [5.310773, 9.98643, 16.238411], [0.310161, 0.170579, 14.86356], [11.312241, 0.748343, 13.490088], [-1.690722, 8.254146, 16.239547], [-0.190277, 9.699756, 14.869395], [-2.195223, 10.274579, 13.500357], [-2.690998, 4.788605, 16.239766], [-1.189531, 6.231386, 14.868607], [-3.190639, 6.804486, 13.498873], [7.810516, 7.385991, 16.240031], [-3.692384, 8.830955, 14.867601], [7.308225, 9.405162, 13.492932]]}}, "notes_on_the_results": {"warnings": ["One barrier is too near zero for this method to settle the type of alignment."]}, "run_times": ["r²SCAN+rVV10 relaxation of a free sheet in VASP, on 5×5 k-points (12 atoms): 1,694 s on 16 vCPUs (AMD EPYC).", "r²SCAN and HSE06 bands of a free sheet in VASP, on 6×6 k-points (12 atoms): 238 s on 60 vCPUs (Intel Xeon).", "r²SCAN bands of a free sheet with spin–orbit coupling in VASP, on 6×6 k-points (12 atoms): 165 s on 60 vCPUs (Intel Xeon).", "r²SCAN+rVV10 relaxation of a free sheet in VASP, on 9×9 k-points (3 atoms): 258 s on 16 vCPUs (Intel Xeon).", "r²SCAN and HSE06 bands of a free sheet in VASP, on 12×12 k-points (3 atoms): 101 s on 16 vCPUs (AMD EPYC).", "r²SCAN bands of a free sheet with spin–orbit coupling in VASP, on 24×24 k-points (3 atoms): 111 s on 16 vCPUs (AMD EPYC).", "r²SCAN+rVV10 search for the stack's spacing in VASP, on 2×2 k-points (87 atoms): 2,313 s on 60 vCPUs (AMD EPYC).", "r²SCAN+rVV10 relaxation of the stack in VASP, on 2×2 k-points (87 atoms): 2,950 s on 60 vCPUs (AMD EPYC).", "r²SCAN+rVV10 energy and dipole of the stack in VASP, on 2×2 k-points (87 atoms): 1,225 s on 60 vCPUs (AMD EPYC).", "r²SCAN+rVV10 energy and dipole of the stack's lower sheet in VASP, on 2×2 k-points (48 atoms): 311 s on 60 vCPUs (Intel Xeon).", "r²SCAN+rVV10 energy and dipole of the stack's upper sheet in VASP, on 2×2 k-points (39 atoms): 388 s on 60 vCPUs (AMD EPYC)."]}